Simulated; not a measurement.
{"formula": "FeGe2", "space_group": "I4/mcm", "property": "phonon spectrum", "method": {"name": "harmonic phonons by finite displacements in r²SCAN", "program": "The DFT code for the forces and phonopy 4.13 for the interpolation, with our own scripts for the force constants and sums", "known_error": "In our tests on crystals that r²SCAN makes magnetic metals, the highest optical frequency at Γ, without any longitudinal shift, was typically 4% from the measured one and at worst 19% (12 crystals), but it gave a stable ferromagnet (hcp Co) a large imaginary mode in two programs."}, "notes": ["The force constants are from frozen waves at 11 distinct wavevectors, on a superlattice that is at least 11 Å across.", "The electrons are smeared by 0.15 eV, which weakens any anomaly that comes from the Fermi surface.", "The sums over the modes are given whether or not the crystal survives to each temperature, and leave out anharmonicity, thermal expansion, the electrons' part and the spins' part.", "The k-points can move a metal's low modes far: in our tests a denser mesh raised one by half in one metal, and made a large imaginary one real in another.", "An instability that the Fermi surface causes between the calculated wavevectors could be missed, as could a weak one to a uniform strain.", "The Debye temperature is that of a Debye spectrum with the same mean frequency, and can lie far from the usual one, which rests on the sound waves.", "The dispersion's lines are in the reciprocal axes of the conventional cell, and run from Γ up to the wave that doubles the primitive cell. A point with * is interpolated, which is least sure for the lowest branches, and can make a real mode imaginary.", "Wavevectors q are in the reciprocal axes of the conventional cell. After ≡ comes the shortest equivalent one.", "The remaining notes are on the crystal's structure and ground state.", "r²SCAN puts the magnetic metals Cr, Fe and Co too low in energy beside many of their compounds, so one that has been made can seem unstable, most of all where that element is among its competing phases.", "r²SCAN can give a metal moments that are too large, or that the real one lacks, and can choose the wrong order."], "structure": {"cell": {"a": 5.911, "c": 4.918}, "sites": [["Fe", "4a", 0, 0, 0.25], ["Ge", "8h", 0.1546, 0.6546, 0]], "relaxed_in": "r²SCAN", "starting_structure": "a calculated one from the Materials Project"}, "values": {"has_imaginary_modes": false, "highest_frequency_cm-1": 300, "optical_frequencies_at_gamma_cm-1": [136, 143, 143, 149, 149, 152, 175, 185, 208, 214, 233, 233, 242, 242, 295], "frequencies_at_zone_boundary_cm-1": {"q = (1/2, 1/2, 0)": [93, 97, 111, 119, 131, 150, 151, 155, 173, 179, 182, 188, 202, 202, 239, 244, 261, 297], "q = (0, 0, 1) ≡ (1, 0, 0)": [100, 100, 111, 111, 123, 130, 130, 159, 159, 160, 174, 197, 197, 206, 225, 232, 232, 299], "q = (1/2, 0, 1/2)": [101, 101, 118, 118, 125, 125, 152, 152, 164, 164, 201, 201, 229, 229, 235, 235, 263, 263]}, "dispersion_cm-1": {"(ζ, 0, 0)": {"ζ = 0": [0, 0, 0, 136, 143, 143, 149, 149, 152, 175, 185, 208, 214, 233, 233, 242, 242, 296], "ζ = 1/4*": [38, 49, 82, 128, 138, 142, 146, 152, 157, 174, 184, 207, 212, 229, 233, 243, 246, 296], "ζ = 1/2": [68, 90, 119, 125, 139, 140, 147, 150, 157, 171, 178, 193, 215, 218, 226, 242, 253, 298], "ζ = 3/4*": [90, 106, 111, 116, 133, 133, 142, 143, 163, 169, 182, 193, 204, 208, 214, 236, 247, 299], "ζ = 1": [100, 100, 111, 111, 123, 130, 130, 159, 159, 160, 174, 197, 197, 206, 225, 232, 232, 299]}, "(ζ, ζ, 0)": {"ζ = 0": [0, 0, 0, 136, 143, 143, 149, 149, 152, 175, 185, 208, 214, 233, 233, 242, 242, 296], "ζ = 1/8*": [27, 39, 57, 130, 140, 142, 150, 152, 153, 175, 185, 210, 211, 230, 235, 242, 245, 296], "ζ = 1/4*": [53, 73, 107, 122, 136, 139, 151, 152, 155, 174, 183, 204, 212, 220, 238, 243, 251, 297], "ζ = 3/8*": [75, 99, 111, 122, 135, 150, 153, 154, 155, 173, 180, 200, 206, 208, 239, 244, 258, 297], "ζ = 1/2": [93, 97, 111, 119, 131, 150, 151, 155, 173, 179, 182, 188, 202, 202, 239, 244, 261, 297]}, "(0, 0, ζ)": {"ζ = 0": [0, 0, 0, 136, 143, 143, 149, 149, 152, 175, 185, 208, 214, 233, 233, 242, 242, 296], "ζ = 1/4": [44, 44, 93, 122, 131, 131, 149, 149, 171, 188, 199, 212, 218, 225, 225, 241, 241, 295], "ζ = 1/2": [77, 77, 112, 114, 114, 146, 149, 149, 166, 192, 194, 214, 214, 222, 237, 237, 262, 270], "ζ = 3/4": [93, 93, 114, 114, 121, 147, 153, 153, 160, 162, 183, 204, 204, 214, 225, 233, 233, 299], "ζ = 1": [100, 100, 111, 111, 123, 130, 130, 159, 159, 160, 174, 197, 197, 206, 225, 232, 232, 299]}}, "density_of_states": {"bin_width_cm-1": 20, "percent_of_modes": [0, 0, 1, 2, 7, 10, 13, 14, 10, 8, 11, 12, 8, 1, 4, 0]}, "mean_frequency_cm-1": 175, "mean_frequency_by_element_cm-1": {"Fe": 217, "Ge": 154}, "debye_temperature_of_the_mean_frequency_K": 335, "widest_gap_cm-1": 0, "zero_point_energy_meV_per_atom": 32.5, "vibrational_free_energy_meV_per_atom": {"50 K": 32, "100 K": 29, "200 K": 12, "298 K": -15, "600 K": -143, "1000 K": -371}, "vibrational_entropy_J_per_K_mol_atoms": {"50 K": 2.1, "100 K": 9.3, "200 K": 22.4, "298 K": 31.5, "600 K": 48.3, "1000 K": 60.9}, "isochoric_heat_capacity_J_per_K_mol_atoms": {"50 K": 5.8, "100 K": 15.2, "200 K": 21.7, "298 K": 23.4, "600 K": 24.5, "1000 K": 24.8}, "isochoric_specific_heat_at_298_K_J_per_g_K": 0.349, "mean_on_site_force_constant_N_per_m": {"Fe": 164, "Ge": 110}, "rms_displacement_along_one_axis_at_298_K_Å": {"Fe": 0.065, "Ge": 0.078}, "rms_displacement_along_one_axis_at_0_K_Å": {"Fe": 0.039, "Ge": 0.041}, "rms_displacement_by_axis_at_298_K_Å": {"Fe": {"c": 0.064, "perpendicular to c": 0.066}, "Ge": {"c": 0.089, "perpendicular to c": 0.072}}}, "ground_state": {"method": "r²SCAN", "program": "dft", "energy_above_hull_meV_per_atom": 130, "magnetic_order": "antiferromagnetic"}, "notes_on_the_results": {"notes": ["The zone's boundary is listed only where a wave doubles the cell. The softest mode there has 100% of its kinetic energy on Ge, and moves the atoms mostly along c. Ge moves furthest.", "The spectrum has no gap wider than 6 cm⁻¹.", "The forces are those of its calculated antiferromagnetic order at 0 K."]}, "run_times": {"this_property": ["r²SCAN single point, 22 runs (spin-polarised): from 13 s (12 atoms, 576 k-points) to 7.2 min (24 atoms, 288 k-points) on 16 vCPUs, summing to 55 min.", "r²SCAN single point, 12 runs (48 atoms, 144 k-points, spin-polarised): 4.9 to 7.5 min each on 32 vCPUs (AMD EPYC), summing to 71 min.", "phonopy, phonon spectrum and thermal properties from given force constants (6 atoms): 1 s on 4 vCPUs (AMD EPYC).", "phonopy, phonon density of states from given force constants (6 atoms): 1 s on 4 vCPUs (AMD EPYC).", "phonopy, phonon dispersion from given force constants (6 atoms): 1 s on 4 vCPUs (AMD EPYC).", "Together these used 53 vCPU-hours."]}}